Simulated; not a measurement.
{"formula": "SbP4O12", "space_group": "P2_1", "property": "orbital make-up of the electronic states", "method": {"name": "r²SCAN, with Löwdin's projections of the states", "program": "our DFT code", "known_error": "In our tests on 61 crystals, our DFT code and VASP agreed within 0.05 eV on a centre and 1 point on a share nine times in ten, but another choice of orbitals often changes a share by 10 to 60% of itself, and typically moves a centre by 0.1 eV, or by 0.3 for an early metal's d and 0.7 for a metal's p."}, "notes": ["Our DFT code projects the states on free atoms' orbitals, made orthogonal by Löwdin's method, and our own script averages over energy, so counts and shares are approximate.", "A shell's centre is the mean energy of the middle 80% of its filled states, over all its element's atoms, and its marks are the means around their 10% and 90% points. Its count includes its share of the bonds, so a formally empty shell has one too.", "Energies are from the valence-band top, and states are counted down to −12 eV, or −17 for Sb 5s. A shell may have gaps between its marks, so its centre is a mean and needn't be a level. Weight in a distant band can pull a mark far out, and the centre too.", "The shares of the highest filled and the lowest empty state are means over any states that are degenerate with them. Those within 0.3 eV can differ, since a flatter band nearby can outweigh that state.", "The rest of the states lies in shells that aren't named, such as most elements' outer s, or in no orbital, as between the atoms.", "These states are calculated without spin–orbit coupling, which would split Sb 5p.", "The remaining notes are on the crystal's structure and ground state.", "r²SCAN can choose the wrong magnetic order, or give one to a crystal that really has none."], "caution": "Some of these results are doubtful; see the notes after them.", "values": {"filled_shells": {"Sb 5s": {"electrons_per_atom": 1.3, "centre_eV": -7.54, "lower_mark_eV": -12.1, "upper_mark_eV": -0.1}, "Sb 5p": {"electrons_per_atom": 1.2, "centre_eV": -7.19, "lower_mark_eV": -8.9, "upper_mark_eV": -2.8}, "P 3p": {"electrons_per_atom": 1.0, "centre_eV": -6.97, "lower_mark_eV": -10.6, "upper_mark_eV": -2.7}, "O 2p": {"electrons_per_atom": 4.8, "centre_eV": -4.49, "lower_mark_eV": -8.6, "upper_mark_eV": -1.9}}, "shares_within_0.3_eV_of_the_valence_band_top_percent": {"O 2p": 50, "Sb 5s": 34, "Sb 5p": 5, "P 3p": 2, "the rest": 9}, "shares_within_0.3_eV_of_the_conduction_band_bottom_percent": {"O 2p": 44, "Sb 5s": 38, "Sb 5p": 3, "P 3p": 3, "the rest": 11}, "shares_of_the_highest_filled_state_percent": {"O 2p": 49, "Sb 5s": 34, "Sb 5p": 6, "P 3p": 2, "the rest": 8}, "shares_of_the_lowest_empty_state_percent": {"O 2p": 45, "Sb 5s": 36, "Sb 5p": 3, "P 3p": 2, "the rest": 14}, "other_spins_edge_below_the_valence_band_top_eV": 1.31, "other_spins_edge_above_the_conduction_band_bottom_eV": 4.19, "top_and_bottom_have_opposite_spins": true}, "structure": {"cell": {"a": 5.343, "b": 13.606, "c": 7.105, "beta": 101.19}, "sites": [["Sb", "2a", 0.0142, 0.008, 0.0989], ["P", "2a", 0.2793, 0.5778, 0.3265], ["P", "2a", 0.4075, 0.9147, 0.492], ["P", "2a", 0.4781, 0.3603, 0.8824], ["P", "2a", 0.4822, 0.1454, 0.9807], ["O", "2a", 0.1133, 0.5064, 0.1873], ["O", "2a", 0.1432, 0.9482, 0.3892], ["O", "2a", 0.1656, 0.6663, 0.387], ["O", "2a", 0.2152, 0.3827, 0.9171], ["O", "2a", 0.2227, 0.1404, 1.0307], ["O", "2a", 0.3067, 0.5983, 0.8754], ["O", "2a", 0.3161, 0.931, 1.027], ["O", "2a", 0.435, 0.8626, 0.673], ["O", "2a", 0.4375, 0.7564, 0.0348], ["O", "2a", 0.4156, 0.5119, 0.5005], ["O", "2a", 0.4706, 0.351, 0.6619], ["O", "2a", 0.5241, 0.6019, 0.225]], "relaxed_in": "r²SCAN", "starting_structure": "a calculated one from the Materials Project"}, "ground_state": {"method": "r²SCAN", "program": "our DFT code", "energy_above_hull_meV_per_atom": 73, "magnetic_order": "ferromagnetic", "kind_of_order_is_decided_in_this_method": false}, "notes_on_the_results": {"notes": ["What a shell has below the lowest energy that is counted, as in the 2s bands of N, O and F, is left out, so its count can be short. That limit may run through a band here, so the marks and centres of P 3p may depend on it.", "The remaining notes are on the crystal's structure and ground state.", "The crystal's relaxation moved far from the starting structure.", "Another structure of this formula, one from the Materials Project in space group C2/c, lies 31 meV per atom below the crystal.", "The magnetic order is undecided, since a rougher run with opposed spins, which are slight within the atomic spheres, ended near or below parallel spins and wasn't followed up.", "Where a spin is spread over several atoms, as here, the gap in r²SCAN was typically about half of HSE06's in our tests.", "By the formula's charges, its Sb has a partly filled s shell, so in the real crystal those ions may split into two valences, and have no moments. In our tests the lowest forms of BaBiO₃, SrBiO₃ and BiO₂ had two Bi sites and no moments."]}, "run_times": {"this_property": ["Our DFT code, r²SCAN single point with density of states (34 atoms, 90 k-points, 352-point k-mesh for the density of states, spin-polarised): 13 min on 16 vCPUs (Intel Xeon)."]}}